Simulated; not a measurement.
{"formula": "Cd3SeS2", "space_group": "Fdd2", "property": "relaxed structure and formation energy", "method": {"name": "r²SCAN+rVV10", "program": "dft", "known_error": "On compounds with a large volume per atom in our tests, it missed measured formation enthalpies by 0.06 eV per atom and volumes by 1.7% on average. Its competing phases and elements may have used one too. Put on one zero, their energies agreed within 0.13 meV per atom in nine of ten, but about one magnetic run in fifty ended in another state."}, "notes": ["A learned potential took the relaxation's first steps, and DFT finished it. No distortion of lower symmetry was looked for, except any that an order of spins or orbitals brings, so the crystal may be unstable against one.", "The hull is built from a list of measured and predicted phases of these elements, in the same method. Most of those were relaxed by a learned potential and then loosely by DFT, which in a few left the potential's cell as it was.", "A label such as Cd1 counts that element's sites, in the structure's order.", "The formation energy is relative to hcp Cd, trigonal Se and orthorhombic S₈.", "Our list of phases has no other structure of this formula, so none was compared.", "The gap in r²SCAN+rVV10 is typically 20 to 30% too narrow, by our tests."], "structure": {"cell": {"a": 8.391, "b": 25.18, "c": 11.857}, "sites": [["Cd", "16b", 0.0003, 0.2462, 0], ["Cd", "16b", 0.007, 0.0815, 0.5045], ["Cd", "16b", 0.0073, 0.4174, 0.5066], ["Se", "16b", 0.0007, 0.3317, 0.1283], ["S", "8a", 0, 0, 0.1292], ["S", "8a", 0, 0, 0.6293], ["S", "16b", 0.0004, 0.1656, 0.1284]], "relaxed_in": "r²SCAN+rVV10", "before_relaxation": {"source": "a calculated one from the Alexandria database", "space_group": "Fdd2", "cell": {"a": 8.504, "b": 25.522, "c": 12.027}, "sites": [["Cd", "16b", 0.0007, 0.2465, 0], ["Cd", "16b", 0.0065, 0.0812, 0.5036], ["Cd", "16b", 0.0078, 0.4174, 0.5068], ["Se", "16b", 0.0015, 0.332, 0.128], ["S", "8a", 0, 0, 0.1293], ["S", "8a", 0, 0, 0.6288], ["S", "16b", 0.0001, 0.1658, 0.1281]]}}, "values": {"formation_energy_eV_per_atom": -0.761, "energy_above_hull_meV_per_atom": 5, "cohesive_energy_eV_per_atom": 2.9, "band_gap_eV": 1.32, "gap_is_direct": true, "least_direct_gap_eV": 1.32, "density_g_per_cm3": 5.09, "volume_Å3_per_atom": 26.1, "magnetic_order": "none", "dimensions_of_bonding": 3, "is_polar": true, "nearest_neighbours_Å": {"Cd–S": 2.53, "Cd–Se": 2.63}, "neighbours": {"Cd1 and Cd3": "3 S at 2.54 Å and 1 Se at 2.64 Å [CdS₃Se tetrahedron]", "Cd2": "2 S at 2.53 Å and 2 Se at 2.63 Å [CdS₂Se₂ tetrahedron]", "Se": "4 Cd (2 at 2.63 and 2 at 2.64 Å)", "S1, S2 and S3": "4 Cd at 2.53 to 2.54 Å"}, "lowest_mixture_of_other_formulas": [{"formula": "CdS", "space_group": "P6_3mc", "share_of_atoms": 0.667, "formation_energy_eV_per_atom": -0.786, "structure_is_from": "the Materials Project"}, {"formula": "CdSe", "space_group": "P6_3mc", "share_of_atoms": 0.333, "formation_energy_eV_per_atom": -0.726, "structure_is_from": "the Materials Project"}], "energy_above_that_mixture_meV_per_atom": 5}, "notes_on_the_results": {"notes": ["Through their 1 Se and 3 S, Cd1 and Cd3 each share corners with 12 Cd (Cd–S/Se–Cd 107 to 112°). Through its 2 Se and 2 S, Cd2 shares corners with 12 Cd (Cd–S/Se–Cd 107 to 111°).", "The relaxed crystal is itself among the listed phases, one from Alexandria.", "No moments survive from a start with parallel spins.", "The band gap is direct, at Γ."]}, "run_times": {"relaxation_and_ground_state": ["The learned potential PET-MAD, first guess at the structure, which DFT may not use (24 atoms): 12 s on 4 vCPUs (AMD EPYC).", "r²SCAN+rVV10 single point, 2 runs (24 atoms): 28 s (75 k-points) and 32 s (25 k-points, spin-polarised) on 16 vCPUs (AMD EPYC).", "r²SCAN+rVV10 relaxation (24 atoms, 25 k-points, 5 steps): 22 s on 16 vCPUs (AMD EPYC).", "r²SCAN+rVV10 single point with band energies, 2 runs (24 atoms, 25 k-points): 19 s (bands at 4 k-points) and 33 s (bands at 33 k-points) on 16 vCPUs (AMD EPYC).", "Together these used 37 vCPU-minutes."]}}